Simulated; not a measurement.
{"formula": "CrSbS", "space_group": "P2_13", "property": "a calculation that gave no result", "of": {"calculation": "magnetocrystalline anisotropy", "settings": {"functional": "r2SCAN", "self-consistent": false}}, "method": {"name": "magnetocrystalline anisotropy, for the crystal as relaxed in r²SCAN", "program": "dft"}, "notes": ["The remaining notes are on the crystal's structure and ground state.", "r²SCAN can choose the wrong magnetic order, or give one to a crystal that really has none."], "caution": "The crystal's structure or ground state is in some doubt; see the notes after the results.", "structure": {"cell": {"a": 6.223}, "sites": [["Cr", "4a", 0.0225, 0.0225, 0.0225], ["Sb", "4a", 0.3796, 0.3796, 0.3796], ["S", "4a", 0.6128, 0.6128, 0.6128]], "relaxed_in": "r²SCAN", "starting_structure": "a calculated one from the Alexandria database"}, "ground_state": {"method": "r²SCAN", "program": "dft", "energy_above_hull_meV_per_atom": 143, "magnetic_order": "ferromagnetic"}, "notes_on_the_results": {"notes": ["No orbital moments are given, since the spins' response to spin–orbit coupling comes out unstable. By its cubic symmetry the crystal has no anisotropy of second order. An unstable response may be the method's fault, or the calculated collinear order may be no minimum.", "The remaining notes are on the crystal's structure and ground state.", "Without a U, the gap in r²SCAN of a compound with moments on an open d shell can be several times too narrow."]}, "run_times": {"this_calculation": ["r²SCAN single point with force-theorem magnetic anisotropy, stopped by an error, 3 runs (12 atoms, 54 k-points, spin-polarised): 26 to 32 s each on 16 vCPUs, summing to 85 s."]}}